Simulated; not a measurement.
{"formula": "YSeF", "space_group": "P2_1/m", "property": "point defect", "of": {"defect": "Se on F's site", "site": ["F", "2e", 0.5503, 0.25, 0.0444]}, "method": {"name": "DD-RSH-CAM supercell at one k-point, with the atoms held where r²SCAN left them after a search in PBEsol, and corrected for its size", "program": "VASP 6.6.1, with our DFT code for the band gap and the permittivities, and pydefect 0.10.1 for the correction"}, "notes": ["VASP then ran DD-RSH-CAM on four of the defect's structures and on the perfect cell, with the atoms held. Those are the states that were stable in r²SCAN or might become so, and the hybrid hasn't tested any other charge. The valence-band top is the perfect cell's highest level, moved by r²SCAN's step from its k-point to the true top, and the gap of 3.7 eV is DD-RSH-CAM's by our DFT code. DD-RSH-CAM's share of exact exchange falls from 100% at short range to 21% at long range, which is the inverse of the crystal's electronic permittivity, and is half way between at 0.4 Å.", "In our tests on seven alkali halides, DD-RSH-CAM's gap was within 0.45 eV of the measured one in five, and 0.8 and 1.3 eV too wide in the two fluorides. So this gap may be too wide, and levels may lie nearer one edge or both than is given.", "The remaining notes are on the crystal's structure and ground state.", "The gap in r²SCAN is typically 20 to 30% too narrow, by our tests."], "caution": "Some of these results are doubtful; see the notes after them.", "structure": {"cell": {"a": 9.982, "b": 4.086, "c": 13.033, "beta": 104.73}, "sites": [["Y", "2e", 0.0389, 0.25, 0.3799], ["Y", "2e", 0.377, 0.25, 0.8864], ["Y", "2e", 0.5443, 0.25, 0.3726], ["Y", "2e", 0.8831, 0.25, 0.8609], ["Se", "2e", 0.1602, 0.25, 0.9885], ["Se", "2e", 0.3289, 0.25, 0.4819], ["Se", "2e", 0.5868, 0.25, 0.7708], ["Se", "2e", 0.7579, 0.25, 0.2642], ["F", "2e", 0.0859, 0.25, 0.2062], ["F", "2e", 0.5503, 0.25, 0.0444], ["F", "2e", 0.9128, 0.25, 0.6935], ["F", "2e", 1.0189, 0.25, 0.5501]], "relaxed_in": "r²SCAN", "starting_structure": "a calculated one from the Materials Project"}, "values": {"host_band_gap_eV": 3.71, "stable_charges": [1, -1], "transition_levels": [{"charges": "+1/-1", "above_valence_band_eV": 1.84, "below_conduction_band_eV": 1.87}]}, "ground_state": {"method": "r²SCAN", "program": "our DFT code", "energy_above_hull_meV_per_atom": 12, "magnetic_order": "none"}, "notes_on_the_results": {"notes": ["Charges from +3 to −1 were calculated, in a supercell of 72 atoms whose images lie 10.0 Å apart. There, at one mean-value k-point, away from Γ, VASP relaxed 22 defect structures with PBEsol, and then, with r²SCAN, the best at each charge that the defect held. A relaxation stops, often at its first step in the second functional, once it is predicted to gain under 4 meV more in the first or 8 meV in the second, and that gain is counted. One that runs out of steps may have up to 50 meV left. The size correction (after Kumagai and Oba) uses a static permittivity of 12.8 to 13.7 by axis. Of three sites it is on the one that is lowest at a charge of −1, by 0.11 and 0.13 eV in PBEsol. Its other charges were started only there, and on another site its levels may differ. Of the four sites that F has, only three were calculated.", "As the Fermi level rises through the gap, the defect's charge goes from +1 to −1. (+1/−1) lies 1.84 eV above the valence-band top and 1.87 eV below the conduction-band bottom. It takes more than one electron at once (negative U), and there the charge 0 lies 0.58 eV higher.", "Counting from the valence-band top, the study from r²SCAN's energies, in HSE06's gap of 3.1 eV, has (+1/−1) at 1.26 eV. That puts (+1/−1) 1.79 eV below HSE06's conduction-band bottom.", "At a charge of −1, it has 4 Y at 2.69 to 3.03 Å, 2 F at 2.91 Å and 3 Se at 3.15 to 3.21 Å, where F had 3 Y at 2.28 to 2.33 Å and 2 F at 2.43 Å, and lies 1.2 Å off the site. At a charge of +1, it has 1 Se at 2.40 Å and 2 Y at 2.80 to 2.88 Å, where F had 3 Y at 2.28 to 2.33 Å and 2 F at 2.43 Å (of which 2 Y are now 3.83 to 4.64 Å away and 2 F are now 3.58 to 4.02 Å away), and lies 2.9 Å off the site, and one Se atom has moved 1.3 Å off its site.", "At a charge of +1 it has moved so far that it is really an interstitial beside a vacancy. Only the nearest neighbours are listed, so longer bonds may be left out."], "on_the_method": {"known_error": "This sort of defect wasn't checked systematically, but donors' levels deeper than 0.1 eV were 0.4 eV from measured ones on average, and anion vacancies' 0.2 eV."}}, "run_times": {"this_property": ["Our DFT code, r²SCAN DFPT permittivity and Born charges with their ground state (24 atoms, 36 k-points, further k-points of its own for the field's response): 75 s on 16 vCPUs (AMD EPYC).", "Our DFT code, RPA@r²SCAN dielectric matrix at one q-point with its ground state (24 atoms, 2 k-points, 2,145 empty bands, 100 eV screening cutoff): 92 s on 16 vCPUs (AMD EPYC).", "Our DFT code, DD-RSH-CAM single point (24 atoms, 18 k-points): 3.8 min on 16 vCPUs (AMD EPYC).", "Our DFT code, DD-RSH-CAM's screened stand-in single point with band energies (24 atoms, 18 k-points, bands at 2 k-points): 4.6 min on 16 vCPUs (AMD EPYC).", "Our DFT code, r²SCAN single point (24 atoms, 18 k-points): 19 s on 4 vCPUs (AMD EPYC).", "Our DFT code, HSE06 single point with band energies (24 atoms, 18 k-points, bands at 2 k-points): 4.5 min on 16 vCPUs (AMD EPYC).", "Our DFT code, r²SCAN single point with band energies (24 atoms, 36 k-points, bands at 4 k-points): 11 s on 16 vCPUs (AMD EPYC).", "Our DFT code, r²SCAN DFPT Γ-point phonons, permittivity and Born charges with their ground state (24 atoms, 36 k-points, further k-points of its own for the field's response): 3.0 min on 16 vCPUs (AMD EPYC).", "pydefect, finite-size charge corrections, 29 runs: 2 to 4 s each on 4 vCPUs, summing to 64 s.", "Its runs, timed or not, include those on the perfect crystal, and the semilocal search for the defect's structures."]}}